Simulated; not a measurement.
{"formula": "YScO2S", "space_group": "P4mm", "property": "large polarons", "method": {"name": "r²SCAN, by Fröhlich's model and Feynman's solution of it, from the band masses, the Born charges and the vibrations at Γ", "program": "dft", "known_error": "In our tests on six simple semiconductors and halides, the electrons' coupling lay within 20% of the value that follows from measurements in five (listed by Devreese, arXiv:cond-mat/0004497) and was half of it in CuCl (whose measured phonon we took from memory), and holes, edges of d or f bands and compounds of Pb, Bi or Po weren't tested."}, "notes": ["Masses are in electron masses, at the polar phonons' energy from each band edge, and α is the Fröhlich coupling. The model leaves out short-range forces, which can trap a carrier whatever its α.", "The remaining notes are on the crystal's structure and ground state.", "The gap in r²SCAN is typically 20 to 30% too narrow, by our tests."], "structure": {"cell": {"a": 3.82, "c": 5.832}, "sites": [["Y", "1a", 0, 0, 0], ["Sc", "1b", 0.5, 0.5, 0.3408], ["O", "2c", 0.5, 0, 0.2156], ["S", "1b", 0.5, 0.5, 0.7695]], "relaxed_in": "r²SCAN", "starting_structure": "a calculated one from the Open Quantum Materials Database"}, "values": {"electron_frohlich_coupling": 2.12, "electron_polaron_binding_meV": 128, "electron_polaron_mass_m_e": 1.3, "hole_frohlich_coupling": 2.7, "hole_polaron_binding_meV": 164, "hole_polaron_mass_m_e": 2.3, "mean_longitudinal_polar_phonon_meV": 59}, "ground_state": {"method": "r²SCAN", "program": "dft", "energy_above_hull_meV_per_atom": 38, "magnetic_order": "none"}, "notes_on_the_results": {"notes": ["ε∞ is 4.56 and ε₀ is 13.2, and 1/ε∞ − 1/ε₀, as a mean over directions, is 0.143. The longitudinal polar modes that screen most lie between 21 and 81 meV. One mean stands for them only roughly.", "Electrons, at R: the conductivity mass is 0.88, and α uses ⟨√m⟩² = 0.90. Summed over the polar modes, α is 2.12, and with a mean phonon of 59 meV the length √(ħ/2mω) is 8.5 Å. The polaron is bound by 128 meV, and its mass is 1.3.", "Holes, at Z: the conductivity mass is 1.2, and α uses ⟨√m⟩² = 1.5, over 2 bands. Summed over the polar modes, α is 2.70, and with a mean phonon of 59 meV the length √(ħ/2mω) is 6.6 Å. The polaron is bound by 164 meV, and its mass is 2.3. With the band's anisotropy, the coupling is taken to add to the polaron's mass as α = 3.15 would in a round band. The bands' mixing, which is left out, would make the polaron heavier. By direction and band, the masses run from about 0.38 to 7.9 or more, so one mass stands for them only roughly."]}, "run_times": {"this_property": ["r²SCAN DFPT Γ-point phonons, permittivity and Born charges with their ground state (5 atoms, 100 k-points, further k-points of its own for the field's response): 19 s on 4 vCPUs (AMD EPYC).", "r²SCAN single point with band energies, 2 runs (5 atoms, 100 k-points): 4 s (bands at 56 k-points) and 7 s (bands at 49 k-points) on 4 vCPUs.", "Together these used 2.0 vCPU-minutes."]}}